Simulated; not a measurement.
{"formula": "Rb2SrI2Cl2", "space_group": "I4/mmm", "property": "Bader charges", "method": {"name": "r²SCAN+rVV10, with Bader's analysis of the density", "program": "our DFT code", "known_error": "In our tests on over 100 crystals, our DFT code's and VASP's mean charges of an element differed by 0.01 e in the median, and by about 0.3 e at most, in perchlorates, where our DFT code's match a calculation with all the electrons."}, "notes": ["A Bader charge is not an oxidation state: in a salt it's usually smaller, and in an alloy it also counts how the atoms share the space.", "Our own script averages the atoms' charges, and gives any maximum of the density on a bond between two like atoms of a non-metal or metalloid to those atoms.", "The values leave out spin–orbit coupling.", "The remaining notes are on the crystal's structure and ground state.", "The gap of a halide in r²SCAN+rVV10 is typically 25 to 35% too narrow, by our tests.", "With spin–orbit coupling a gap in r²SCAN+rVV10 is usually too narrow, so it needn't be nearer the real one than the gap without."], "values": {"mean_charges_e": {"Rb": 0.87, "Sr": 1.57, "I": -0.81, "Cl": -0.84}, "mean_basin_volumes_Å3": {"Rb": 32.1, "Sr": 18.0, "I": 63.7, "Cl": 36.3}}, "structure": {"cell": {"a": 5.556, "c": 18.566}, "sites": [["Rb", "4e", 0, 0, 0.3681], ["Sr", "2a", 0, 0, 0], ["I", "4e", 0, 0, 0.1735], ["Cl", "4c", 0, 0.5, 0]], "relaxed_in": "r²SCAN+rVV10", "starting_structure": "a calculated one from the Alexandria database"}, "ground_state": {"method": "r²SCAN+rVV10", "program": "our DFT code", "energy_above_hull_meV_per_atom": 45, "magnetic_order": "none"}, "run_times": {"this_property": ["Our DFT code, r²SCAN+rVV10 single point with Bader charges (7 atoms, 147 k-points): 31 s on 4 vCPUs (Intel Xeon)."]}}